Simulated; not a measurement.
{"formula": "Gd8Sn3O8", "space_group": "C2/m", "property": "band gap", "method": {"name": "HSE06, without phonons or spin–orbit coupling", "program": "dft", "known_error": "In our tests HSE06 left no gap in two magnets that are measured to have one of about 1 eV or more."}, "notes": ["The calculation keeps the crystal's symmetry, so it could miss a gap that needs orbitals or charges to order, or atoms to pair.", "The remaining notes are on the crystal's structure and ground state.", "Without a U, r²SCAN can turn an insulating oxide or halide with moments into a metal.", "r²SCAN can choose the wrong magnetic order in a metal."], "caution": "The crystal's structure or ground state is in some doubt; see the notes after the results.", "values": {"band_gap_eV": 0.0}, "structure": {"cell": {"a": 14.07, "b": 3.809, "c": 14.999, "beta": 111.19}, "sites": [["Gd", "4i", 0.1214, 0, 0.6476], ["Gd", "4i", 0.2815, 0, 0.9137], ["Gd", "4i", 0.3556, 0, 0.5762], ["Gd", "4i", 0.4483, 0, 0.1782], ["Sn", "2a", 0, 0, 0], ["Sn", "4i", 0.1619, 0, 0.2499], ["O", "4i", 0.1213, 0, 0.7939], ["O", "4i", 0.1685, 0, 0.5118], ["O", "4i", 0.2946, 0, 0.0677], ["O", "4i", 0.471, 0, 0.3672]], "relaxed_in": "r²SCAN", "starting_structure": "a guess, made by putting other elements into another crystal's structure, and relaxing or resizing it with learned potentials"}, "ground_state": {"method": "r²SCAN", "program": "dft", "energy_above_hull_meV_per_atom": 0, "band_gap_eV": 0.0, "band_gap_with_spin_orbit_eV": 0.0, "magnetic_order": "antiferromagnetic", "kind_of_order_is_decided_in_this_method": false}, "notes_on_the_results": {"notes": ["The remaining notes are on the crystal's structure and ground state.", "The magnetic order is undecided, since the lowest states are too close to rank with confidence."]}, "run_times": {"this_property": ["HSE06 single point with band energies (19 atoms, 48 k-points, bands at 4 k-points, spin-polarised): 28 min on 16 vCPUs (AMD EPYC).", "HSE06 single point with band energies (19 atoms, 48 k-points, bands at 4 k-points, spin-polarised): 9.1 min on 32 vCPUs (AMD EPYC).", "PBEsol+U single point, 2 runs (19 atoms, 12 k-points, spin-polarised): 16 to 20 s each on 4 vCPUs (Intel Xeon).", "PBEsol+U search for the lowest filling of the orbitals (19 atoms, 12 k-points, spin-polarised, light settings): 1.9 min on 4 vCPUs (Intel Xeon).", "Together these used 13 vCPU-hours."]}}